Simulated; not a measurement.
{"material": "anatase TiO₂ with 2 Pb for Ti and 2 O vacancies in 8 formula units, in the lowest arrangement found, stress-free", "wanted": "its permittivity, soft modes and gap, as a capacitor's dielectric", "series": ["anatase TiO₂ with 2 M for Ti and 2 O vacancies in 8 formula units, in the lowest arrangement found, stress-free: M changes", "anatase TiO₂ with n times 1 Pb for Ti and 1 O vacancy, in the lowest arrangement found, stress-free: the share changes"], "method": "Plane-wave PAW DFT in VASP 6.6.1 (a patched build, r10), at 0 K and without spin, in a neutral periodic cell, Ti₆Pb₂O₁₄. It has a cutoff of 600 eV, mostly the GW potentials, a correction for Pulay stress, and 8 k-points, moved a quarter of a step off Γ. The learned potential PET-MAD relaxed all 90 distinct arrangements of the added and missing atoms. It then searched for distortions from 222 shaken starts, and PBEsol relaxed its lowest 2 minima and went on from the lowest. The arrangements had two searches, of which the second and longer favoured symmetric ones, and replaced the first only if PBEsol put it 3 meV per formula unit lower. Each functional relaxed the atoms and the lattice itself, and went on downhill wherever a vibration at Γ was unstable, alone or with a strain, whose stiffness was taken from the learned potential. So only distortions with this cell's period were tried. Force constants are by central differences: along all 63 directions in PBEsol, and along the soft and polar ones (16 in the LDA) in the others, with PBEsol's between the rest. Optical permittivities and Born charges are by perturbation theory, which VASP doesn't have for meta-GGAs. So each permittivity that is labelled r²SCAN+rVV10 has that functional's structure and forces, but PBEsol's optical part and Born charges on that structure. For fields of 1 MV/cm, the atoms are relaxed at fixed strain under the field's forces on their zero-field Born charges, with the symmetry that the field leaves. Gaps are on a finer mesh through Γ. A hybrid's is for the r²SCAN+rVV10 structure, as PBEsol's gap there plus the hybrid's change from it on a coarse mesh. The dielectric-dependent hybrid is PBE0 with its share of exact exchange set to 1 over PBEsol's mean optical permittivity there.", "definitions": "Permittivities are relative and at fixed strain, for one domain with classical ions at 0 K, and have no part from moving walls, hopping defects or carriers. a, b and c are the conventional axes of the ideal anatase structure, as this cell deforms them. Where it shears them, values along a, b and c are along the three perpendicular directions that lie nearest to them. A mean is a third of the trace. A numerical range is for every force constant being 0.1 eV/Å² stiffer or softer, and a permittivity is given as over a value where a direction that carries a dipole is too flat to resolve. The permittivity between two fields is the change in electric displacement over the change in field, each applied to the relaxed cell. An axis's soft mode is the lowest transverse vibration that gives at least a tenth of the ions' permittivity along it, or else the one that gives most. Where several give about a tenth, a slight change in the forces can change which that is. A negative frequency is an imaginary one. A polar distortion is one that allows a polarisation which the ions on their ideal sites wouldn't, and may be only a dopant's off-centring. Shifts are from the nearest ideal sites, less the anions' mean shift. Their polarisation has no part from the electrons, and includes that of the atoms that move around a dopant or vacancy, which isn't ferroelectricity. Space groups hold within 0.012 Å, and coordinations are Hoppe's effective ones. A cell's framework is the bonds of the cations on Ti's sites, up to 1.3 times each one's mean length. The cell counts as its phase while it keeps most of the ideal framework's bonds, gains few others, and keeps roughly its shape, so it may be tilted, distorted, or rebuilt around a dopant.", "known_errors": ["Against measurements, where the first method is judged by marks that were set beforehand. In these checks alone, a cell with any polar distortion counts as having a 1/ε of 0, since none of the measured crystals is ferroelectric.", "1/ε of rutile, anatase, SnO₂ and GeO₂ at room temperature, in r²SCAN+rVV10, PBEsol and the LDA: 7 values are off by a mean 27%, 31% and 21%, or with signs −23%, −31% and −19% (mark 20%). That misses.", "1/ε of rutile, titanates and BaZrO₃ under 50 K, in r²SCAN+rVV10, PBEsol and the LDA: 6 values are off by a mean 32%, 49% and 31%, or with signs −27%, −49% and −2.7% (mark 20%). That misses.", "1/ε between undoped oxides or their axes, in r²SCAN+rVV10, PBEsol and the LDA: 20 changes are off by 23%, 24% and 26% of their mean size (mark 50%); the sign is right in 20, 20 and 20 of 20 (mark 80%). That passes. Scored again afterwards, with each polar cell's own permittivity: 20 changes are off by 24%, 26% and 26% of their mean size; the sign is right in 20, 19 and 20 of 20.", "1/ε with doping or alloying, in rutile, perovskites and MgO, where Al in rutile has only a sign, in r²SCAN+rVV10, PBEsol and the LDA: 7 changes are off by 132%, 122% and 136% of their mean size (mark 50%); the sign is right in 8, 5 and 7 of 10 (mark 80%). That misses. Scored again afterwards, with each polar cell's own permittivity: 7 changes are off by 62%, 72% and 63% of their mean size; the sign is right in 8, 6 and 7 of 10.", "SrTiO₃'s permittivity between ±1 MV/cm at room temperature, from a fit that is probably extrapolated, and which of two directions in rutile a field lowers more, in r²SCAN+rVV10, PBEsol and the LDA: 1 value is off by 39%, 54% and 17%, or with signs 39%, 54% and 17% (mark 30%); the sign is right in 1, 1 and 1 of 1 (mark 100%). That misses.", "Undoped oxides' soft modes at room temperature, in r²SCAN+rVV10, PBEsol and the LDA: 11 values are off by a mean 17%, 27% and 15%, or with signs −14%, −27% and −9% (mark 15%). That misses.", "Undoped oxides' lattice constants at room temperature, in r²SCAN+rVV10, PBEsol and the LDA: 12 values are off by a mean 0.2%, 0.3% and 1.2%, or with signs −0.2%, −0.3% and −1.2% (mark 0.5%). That passes.", "Undoped oxides' optical permittivity, which for the first method is PBEsol's on its structure, in r²SCAN+rVV10, PBEsol and the LDA: 7 values are off by a mean 15%, 16% and 15%, or with signs 15%, 16% and 15% (mark 10%). That misses.", "Undoped oxides' gaps, mostly optical ones, in HSE06, the dielectric-dependent hybrid, r²SCAN+rVV10, PBEsol and the LDA: 18 values are off by a mean 8%, 6%, 29%, 42% and 40%, or with signs −2.6%, 3.0%, −29%, −42% and −40% (mark 10%); 11 changes are off by 38%, 20%, 38%, 48% and 43% of their mean size (mark 50%); the sign is right in 10, 11, 10, 9 and 10 of 11 (mark 80%). That passes.", "A ferroelectric cell's permittivity is that of one frozen domain. So a dopant or strain that makes it more polar can lower it here, and yet raise it at room temperature, by bringing the Curie point nearer. No such permittivity has a check against measurements.", "A finer k-mesh moved a soft mode's force constant by up to 0.1 eV/Å² in rutile, anatase and SrTiO₃, which is about 3% of a permittivity of 100, and 30% of one of 1,000. Equivalent axes can differ by as much. Four cases were repeated whole on finer meshes, which moved their gaps by under 1%.", "In the first 63 repeats in Quantum ESPRESSO, with other potentials, PBEsol's 1/ε differed by a median 3%. Soft crystals differed more: KTaO₃'s permittivity was about 330 here and 2,500 there, and BaO's 109 and 75.", "A doped cell is one arrangement, and not an average over them. So the arrangement, and the cell's shape, can decide the sign of a change, and of a trend with the share.", "The learned potential slightly favours polar forms. Of the first 135 cells that were searched again from another seed, two ended lower, by 1 and 4 meV per formula unit. "], "doubts": ["Some of these results are doubtful; see the notes after them."], "static_permittivity_along_a_b_c": {"PBEsol": [18.6, 15.3, 22.3], "LDA": [17.6, 15.8, 21.2]}, "mean_static_permittivity": {"PBEsol": 18.7, "LDA": 18.2}, "principal_static_permittivities": {"PBEsol": [14.6, 17.7, 23.9], "LDA": [15.4, 16.7, 22.5]}, "optical_permittivity_along_a_b_c": {"PBEsol": [5.31, 4.92, 5.53], "LDA": [5.47, 5.07, 5.69]}, "along c (the most polarisable axis in PBEsol)": {"static_permittivity's_numerical_range": {"PBEsol": [21.9, 22.9], "LDA": [20.9, 21.7]}, "permittivity_between_fields_of_±1_MV_per_cm": {"PBEsol": 22.3, "LDA": 21.2}, "polarisation_gained_in_each_field_uC_per_cm2": {"PBEsol": [1.89, 1.89], "LDA": [1.79, 1.79]}, "energy_stored_in_each_field_J_per_cm3": {"PBEsol": [0.95, 0.95], "LDA": [0.9, 0.9]}}, "soft_mode_along_a_b_c_per_cm": {"PBEsol": [171, 81, 98], "LDA": [187, 80, 102]}, "its_share_of_the_ions'_permittivity": {"PBEsol": [0.13, 0.18, 0.13], "LDA": [0.13, 0.24, 0.16]}, "the_cell's_lowest_and_highest_optical_vibration_per_cm": {"PBEsol": [41, 896]}, "gap_eV": {"PBEsol": 2.33, "LDA": 2.21}, "no_value": {"r²SCAN+rVV10": "In r²SCAN+rVV10 it relaxed into another structure. Its framework lost 0 of its 42 bonds and gained 10, and its cell stretched 23% more one way than another.", "HSE06": "In r²SCAN+rVV10 it relaxed into another structure. Its framework lost 0 of its 42 bonds and gained 10, and its cell stretched 23% more one way than another.", "dielectric-dependent hybrid": "In r²SCAN+rVV10 it relaxed into another structure. Its framework lost 0 of its 42 bonds and gained 10, and its cell stretched 23% more one way than another."}, "space_group": {"PBEsol": "P-1", "LDA": "P-1"}, "a_b_c_A": {"PBEsol": [3.694, 3.98, 10.893], "LDA": [3.639, 3.886, 10.794]}, "angles_deg": {"PBEsol": [87.0, 83.9, 92.8], "LDA": [87.5, 83.2, 93.5]}, "volume_per_formula_unit_A3": {"PBEsol": 39.69, "LDA": 37.78}, "mean_polar_shift_of_Ti_along_a_b_c_A": {"PBEsol": [0.0, 0.0, 0.0], "LDA": [0.0, 0.0, 0.0]}, "what_explains_them_in_PBEsol": {"by_element": {"Ti": {"mean_bond_A": 1.876, "shortest_bond_A": 1.758, "coordination": 4.6, "largest_shift_A": 0.47, "mean_PBEsol_born_charge_along_a_b_c_e": [5.19, 4.75, 5.51]}, "Pb": {"mean_bond_A": 2.444, "shortest_bond_A": 2.298, "coordination": 5.2, "largest_shift_A": 0.81, "mean_PBEsol_born_charge_along_a_b_c_e": [3.51, 3.0, 3.53]}, "O": {"largest_shift_A": 1.55, "mean_PBEsol_born_charge_along_a_b_c_e": [-2.73, -2.47, -2.86]}}, "framework's_bonds": {"ideal": 42, "lost": 2, "new": 2}, "cations_on_the_sites_beside_each_anion_vacancy": ["Ti Ti Ti", "Ti Ti Ti"], "valence_edge": {"over_the_mean_potential_at_the_oxygen_cores_eV": 119.08, "elements'_shares": {"O": 0.66, "Pb": 0.27, "Ti": 0.07}}, "conduction_edge": {"over_the_mean_potential_at_the_oxygen_cores_eV": 121.41, "elements'_shares": {"Ti": 0.97}}}, "changes": {"from": "anatase TiO₂, stress-free", "1000 over the mean static permittivity": {"PBEsol": 34.1, "LDA": 32.5, "methods_agree_on_the_sign": "yes"}, "the permittivity between fields of ±1 MV/cm along the most polarisable axis": {"PBEsol": -40.3, "LDA": -31.9, "methods_agree_on_the_sign": "yes"}, "the gap, in eV": {"PBEsol": 0.19, "LDA": 0.1, "methods_agree_on_the_sign": "yes"}}, "PBEsol_structure": {"cell_A": [[3.589, 3.879, 0.325], [3.783, -4.075, 0.106], [-0.537, -0.282, -10.876]], "fractional_positions": {"Ti": "0.9273 0.5335 0.5111; 0.4766 0.9753 0.5158; 0.2015 0.2781 0.2453; 0.0485 0.9719 0.0047; 0.3227 0.7165 0.7389; 0.7734 0.2747 0.7342", "Pb": "0.6649 0.8649 0.2390; 0.5851 0.3851 0.0110", "O": "0.0336 0.4349 0.3721; 0.0648 0.4497 0.6813; 0.3387 0.0619 0.3648; 0.3327 0.0363 0.1213; 0.5557 0.9830 0.7024; 0.9173 0.2137 0.1287; 0.1852 0.8003 0.5687; 0.2164 0.8151 0.8779; 0.5715 0.5050 0.7751; 0.6943 0.2670 0.5476; 0.8343 0.7421 0.0483; 0.6785 0.7450 0.4749; 0.9113 0.1881 0.8852; 0.4157 0.5079 0.2017"}}, "notes_on_the_results": {"doubts": ["From some starts the learned potential relaxed the anatase cell into another structure, which it put about 95 meV per formula unit lower, so that cell is probably only metastable."]}, "run_times": ["a search with the learned potential PET-MAD (22 atoms): 291 s on 16 vCPUs (AMD EPYC).", "a search with the learned potential PET-MAD (22 atoms): 227 s on 32 vCPUs (AMD EPYC).", "PBEsol relaxation in VASP, 4 runs (22 atoms): 185 to 1,238 s each on 16 vCPUs (AMD EPYC, Intel Xeon).", "PBEsol forces on displaced atoms in VASP, 3 runs (22 atoms): 961 to 1,724 s each on 16 vCPUs (AMD EPYC, Intel Xeon).", "r²SCAN+rVV10 relaxation in VASP, 4 runs (22 atoms): 769 to 1,308 s each on 16 vCPUs (AMD EPYC).", "PBEsol permittivity and Born charges by perturbation theory in VASP (22 atoms): 779 s on 16 vCPUs (AMD EPYC).", "PBEsol relaxation under constant forces in VASP (22 atoms): 175 s on 16 vCPUs (AMD EPYC).", "PBEsol levels on a fine mesh in VASP (22 atoms): 313 s on 16 vCPUs (AMD EPYC).", "LDA relaxation in VASP (22 atoms): 310 s on 16 vCPUs (AMD EPYC).", "LDA forces on displaced atoms in VASP, 2 runs (22 atoms): 108 to 750 s each on 16 vCPUs (Intel Xeon).", "LDA permittivity and Born charges by perturbation theory in VASP (22 atoms): 496 s on 16 vCPUs (AMD EPYC).", "LDA relaxation under constant forces in VASP (22 atoms): 165 s on 16 vCPUs (AMD EPYC).", "LDA levels on a fine mesh in VASP (22 atoms): 196 s on 16 vCPUs (Intel Xeon).", "a relaxation with the learned potential PET-MAD (22 atoms): 65 s on 8 vCPUs (AMD EPYC)."]}